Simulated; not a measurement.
{"fragment": "CCN", "formula": "C2N", "face": "NiSi(111)", "about": "Part of a network of reactions for the thermal atomic layer deposition of NiSi on itself. The slab was cut from the crystal at rev-vdW-DF2's lattice (a = 5.156, b = 3.364, c = 5.600 Å), and is 8.2 Å thick, with its lowest 57% of atoms held and Ni and Si outermost. In rev-vdW-DF2 it had the lowest surface energy, by only 1 to 3%, of 39 endings of 9 low-index faces that aren't polar, each in its smallest cell, at chemical potentials midway between those of the film's equilibria with its two neighbouring solids. In rev-vdW-DF2's tests of this slab with Cl, CO and an adatom, a finer k-mesh than the energies' moved an energy of adsorption by up to 0.01 eV (0.8%), a wider cell (where the site was the same) by 0.009 eV (0.7%), and more held layers by 0.03 eV (2.3%), where the percentages are of those energies' mean size.", "method": "Plane-wave PAW DFT. rev-vdW-DF2 made the structures and vibrations, from starts that learned potentials proposed, and r²SCAN+rVV10, optB88-vdW and RPBE are single points on those structures. optB88-vdW is close kin to rev-vdW-DF2, so their agreement shows little, and RPBE has no dispersion, so it binds large fragments too weakly. A star marks what is adsorbed. Each fragment is alone in its cell on a clean face, where a film that grows is crowded and rough. Energies are electronic, with no zero-point energy unless they say so. The slab is Ni42Si48, with its lowest 51 atoms held, in a cell of 1.16 nm² by 22.5 Å, with a dipole correction. Its k-mesh is 2×2 shifted for structures and 3×3 shifted for energies, which are extrapolated from a Gaussian smearing of 0.2 eV. Each energy had a search for lower electronic states. rev-vdW-DF2's also tested for a magnet, and the other methods have spin only where it found one. Free molecules and solids were relaxed in rev-vdW-DF2 too, in cells and meshes of their own, and each method has one cutoff for them and the slab. Atoms count as bonded within 1.22 times the sum of their covalent radii plus 0.1 Å, and hollows of different stacking aren't told apart. Wavenumbers are with the slab held still, so by the reduced mass the stretch of a bond to one of its atoms is too low, by up to about half where that atom is much the lighter.", "search": "The learned potential PET-MAD relaxed 112 starts, which were made by docking it at random sites. It then tried 64 changes to the lowest. Another learned potential relaxed 144 more starts. DFT relaxed 2 of the proposed structures.", "known_errors": ["Against 9 binding energies of H, O and small molecules on Ru, Rh and Ir, derived from measurements, the mean absolute error was 0.33 eV (29% of the mean size) in rev-vdW-DF2, 0.49 (43%) in r²SCAN+rVV10, 0.33 (29%) in optB88-vdW and 0.29 (25%) in RPBE. In rev-vdW-DF2, all of them were too strong. RPBE's error is mostly that of NH₃ and two alkanes, which it binds too weakly or not at all. In rev-vdW-DF2, 7 differences between them of over 0.2 eV (0.61 on average) were 25% off, and 100% had the right sign. So rev-vdW-DF2 missed our pass mark (0.2 eV and 25%, with differences under 50% off and 85% right in sign). Trends between faces are barely tested. No measured case had a halogen, a precursor or a large ligand, or was on Mo or a compound.", "No measured case had B, Si, P, a bare cluster or a C–C scission, and the error in an energy of formation grows with each atom.", "A random 75 early fragments were searched again, about three times as hard and from another seed. In rev-vdW-DF2 that found a state over 0.1 eV lower (3% of a mean formation energy) in 6 of them, by at most 0.8 eV. The larger ones among them had had about 50 to 65 starts on PET-MAD, where later ones have 112."], "formation_energy_eV": {"reaction": "2 CH4(g) + NH3(g) → CCN* + 5.5 H2(g)", "rev-vdW-DF2": 3.42, "r²SCAN+rVV10": 3.62, "optB88-vdW": 3.37, "RPBE": 4.5, "range": "1.13 eV, 30% of their mean size (0.25 eV without RPBE)", "signs": "agree"}, "in_rev-vdW-DF2": {"bonded": "C to 1 Ni and 2 Si; C to 1 Ni and 1 Si; N to 1 Ni and 1 Si", "bonds_to_the_slab_Å": {"C1–Si(s)": [1.85, 1.89], "C1–Ni(s)": [2.12], "C2–Si(s)": [1.93], "C2–Ni(s)": [2.35], "N3–Si(s)": [1.75], "N3–Ni(s)": [1.99]}, "own_bonds_Å": {"C1–C2": 1.42, "C2–N3": 1.36}, "bader_charge_e": -3.09, "bader_charges_e": {"C1": -1.46, "C2": -0.14, "N3": -1.49}, "work_function_eV": {"clean": 4.92, "with_it": 4.98}, "d_band_centre_of_the_bonded_atoms_when_clean_eV": -2.1, "largest_move_of_a_slab_atom_Å": 0.48, "wavenumbers_cm-1": "291 396 450 509 517 676 843 1081 1233", "poses_and_their_eV_above_it_on_the_structures_mesh": [["C to 1 Ni and 2 Si; C to 1 Ni and 1 Si; N to 1 Ni and 1 Si", 0.0], ["C to 1 Ni and 2 Si; C to 1 Si; N to 1 Si", 0.41]], "structure_Å": "C1 0.00 0.00 0.23; C2 -0.14 -1.38 0.54; N3 -1.37 -1.97 0.61; Ni(s) 0.72 -0.83 -1.58; Si(s) -1.54 0.50 -0.67; Si(s) 1.65 0.82 -0.18; Si(s) 1.47 -2.33 0.05; Si(s) -1.72 -3.48 -0.20; Ni(s) -3.06 -1.29 -0.18"}, "run_times": ["a search for a fragment's poses with the learned potential PET-MAD (93 atoms): 506 s on 16 vCPUs (AMD EPYC).", "relaxations with a learned potential, and not DFT (93 atoms): 23 s on one shared H100.", "rev-vdW-DF2 relaxation of a slab, 3 runs (90 to 93 atoms): 40 to 125 s each on 16 vCPUs (AMD EPYC).", "rev-vdW-DF2 single point on a slab, with a search for lower electronic states, 3 runs (90 to 93 atoms): 17 to 598 s each on 16 vCPUs (AMD EPYC, Intel Xeon).", "r²SCAN+rVV10 single point on a slab, with a search for lower electronic states, 2 runs (90 to 93 atoms): 106 to 111 s each on 16 vCPUs (AMD EPYC).", "optB88-vdW single point on a slab, with a search for lower electronic states, 2 runs (90 to 93 atoms): 37 to 45 s each on 16 vCPUs (AMD EPYC).", "RPBE single point on a slab, with a search for lower electronic states, 2 runs (90 to 93 atoms): 27 to 34 s each on 16 vCPUs (AMD EPYC).", "rev-vdW-DF2 force constants of an adsorbate by finite differences in the DFT code (93 atoms): 263 s on 16 vCPUs (AMD EPYC)."]}